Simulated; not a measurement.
{"property": "XPS core-level shifts at a defect", "host": "wurtzite GaN", "formula": "GaN", "space_group": "P6_3mc", "defect": "P on a site of N next to an interstitial Be", "symbol": "P_N–Be_i(+2)", "charge": 2, "series": ["Core-level shifts of P in wurtzite GaN", "Core-level shifts of Be in wurtzite GaN", "Core-level shifts of the host's atoms around a guest on a site of N next to an interstitial Be in wurtzite GaN"], "method": "Every value is calculated by DFT, and not measured, in the plane-wave PAW program VASP 6.6.1. The cell has 156 sites, on a lattice from r²SCAN in our DFT code, with one mean-value k-point, a cutoff of 410 eV, a finer grid for the density than usual and the PAW files Be_GW, Ga_d_GW, N and P_GW. The start is the lowest state of this charge in an earlier search of many sites, shapes and spins, in r²SCAN and HSE06. Its relaxation is in the meta-GGA r²SCAN, as a closed shell. That state's bonds, charges and core levels are used to choose at most three atoms, within 5.5 Å of the defect. On that structure, r²SCAN, the screened hybrid HSE06 and the GGA PBEsol give each one's binding energy as the difference of two total energies (ΔSCF), without and with a whole core hole. Its electron leaves the cell, the valence electrons relax, and the atoms and the other core electrons are held. The hole has no spin, and there is no spin–orbit coupling. Such an energy holds a constant of the PAW file, so only its shift is given, from a reference in the same supercell. Our own code aligns each cell with the perfect one by its far atoms' core levels, and takes out the potential of a charged defect's images, as Kumagai and Oba's point charges (Phys. Rev. B 89, 195205) in the crystal's calculated static permittivity. Bader charges are from critic2, with the smooth valence density summed in the whole density's basins, so they can differ from all-electron ones. The warm-ups start from neutral atoms' density, which in a charged cell draws a harmless warning from VASP's mixer (BRMIX).", "definitions": "A positive shift is to a higher binding energy. It's that between two peaks of one sample, with one Fermi level, in the limit of few defects. A defect that moves the Fermi level also moves all the peaks together, which isn't counted. A charged defect's own potential is counted, with no screening by free carriers or by a nearby defect of the other sign. The initial-state part is from the Kohn–Sham core level in the ground state, and the screening part is the rest, which is negative where the electrons screen the hole better than at the reference. The final state is the one that an SCF with a closed shell reached, and there are no satellites, widths or intensities. Few atoms lie beside a dilute defect, so a shift doesn't show that its peak could be seen. A small v is a vacancy.", "lab_check": "This method missed its lab check, whose mark was a mean miss of 25%. On 36 shifts of a host's atom with one or two known bonds changed, r²SCAN's mean miss was 0.63 eV, or 56% of the measured shifts' mean size (59% in HSE06 and 52% in PBEsol). Of the 34 that were measured at 0.3 eV or more, it gave 33 the right sign and 1 almost no shift, but it gave the smaller shift of Si–H in silicon the wrong sign. All are lines of O, C, Si, Ge or As, so no metal's line was checked, and none was measured at a lone defect in a bulk crystal. They are of the same bond at a surface, at an interface or in a film, where its strain, screening and charge differ. Our shift was too large in 13 of the 14 where our defect was charged (mostly O–H), and too small in 15 of the 22 where it was neutral. On 6 shifts between two forms of a guest, mostly in heavily doped or implanted samples, r²SCAN's mean miss was 2.55 eV (89%), with every sign right. Most of that miss is from two shifts in SiO₂ between forms of opposite charge, which it made about 2.5 times too large.", "known_error": "In our tests in r²SCAN, a cell about twice as large moved 35 shifts at 16 charged defects by a mean 0.02 eV (1.5% of their mean size) and at most 0.08, and 12 shifts at 6 neutral ones by a mean 0.04 eV (6%) and at most 0.15, at a deep defect in silicon. A cutoff of 600 eV with harder PAW files for the light elements moved 20 shifts by a mean 0.01 eV (0.7%). Like atoms' core levels in the perfect cells differ by up to 0.04 eV, and mostly by under 0.01, so a shift of under 0.1 eV means little. Searching 61 defects again, with three times the random moves, found a lower state at 7 of their 183 stable charges (4%).", "notes": ["In our tests on a few gas molecules, the frozen core of this PAW file for P made P 2p shifts about 8% larger than all-electron ΔSCF's in PySCF.", "For Be 1s, r²SCAN's initial-state shifts are rough, and so are its screening parts. The whole shifts aren't affected."], "lines": [{"line": "P 2p", "atom": "P1", "which": "the defect's own P", "neighbours_in_r²SCAN": "4 Ga at 2.20 to 2.23 Å", "Bader_charge_in_r²SCAN_e": -1.05, "against": "the line of P_Ga(+2) in the same crystal", "shift_eV": {"r²SCAN": -5.32, "HSE06": -5.45, "PBEsol": -4.91}, "agreement_between_methods": "The three methods agree on the sign. They span 0.54 eV, or 10% of their mean size.", "parts_in_r²SCAN_eV": {"initial_state": -4.82, "screening": -0.5}, "alignment_and_images_included_in_r²SCAN_eV": 0.08, "reference_sites_in_r²SCAN": [{"neighbours": "4 N at 1.69 to 1.70 Å", "Bader_charge_e": 3.33}], "shift_in_r²SCAN_in_a_cell_of_312_sites_eV": -5.32}, {"line": "Be 1s", "atom": "Be2", "which": "the defect's own Be", "neighbours_in_r²SCAN": "3 N at 1.70 Å and 6 Ga at 2.27 to 2.59 Å", "Bader_charge_in_r²SCAN_e": 1.69, "against": "the line of Be_Ga(-1) in the same crystal", "shift_eV": {"r²SCAN": 2.96, "HSE06": 3.08, "PBEsol": 2.85}, "agreement_between_methods": "The three methods agree on the sign. They span 0.23 eV, or 8% of their mean size.", "alignment_and_images_included_in_r²SCAN_eV": 1.14, "reference_sites_in_r²SCAN": [{"neighbours": "4 N at 1.82 to 1.83 Å", "Bader_charge_e": 1.71}], "shift_in_r²SCAN_in_a_cell_of_312_sites_eV": 2.93}, {"line": "Ga 2p", "atom": "Ga7", "which": "the Ga whose bonds the defect changes most, or one of several such, which is on or near a site of its own, 2.2 Å from the nearest part of the defect", "neighbours_in_r²SCAN": "3 N at 1.89 to 2.03 Å, 1 P at 2.20 Å and 1 Be at 2.59 Å", "Bader_charge_in_r²SCAN_e": 1.41, "against": "the line of Ga in the perfect crystal", "shift_eV": {"r²SCAN": 0.86, "HSE06": 0.87, "PBEsol": 0.85}, "agreement_between_methods": "The three methods agree on the sign. They span 0.02 eV, or 2% of their mean size.", "parts_in_r²SCAN_eV": {"initial_state": 1.13, "screening": -0.27}, "alignment_and_images_included_in_r²SCAN_eV": 0.74, "reference_sites_in_r²SCAN": [{"neighbours": "4 N at 1.95 Å", "Bader_charge_e": 1.61}], "shift_in_r²SCAN_in_a_cell_of_312_sites_eV": 0.86}], "structure_in_r²SCAN": {"shape": "One P lies on a 4-fold site of N, with 4 Ga at 2.20 to 2.23 Å. One Be lies between the sites, with 3 N at 1.70 Å and 6 Ga at 2.27 to 2.59 Å. Those two atoms are 2.93 Å apart.", "largest_force_eV_per_Å": 0.03, "triplet_above_the_closed_shell_at_this_structure_and_k_point_eV": 3.08, "nearest_and_most_shifted_atoms": {"columns": "atom, x, y and z (Å from the defect's middle), Bader charge (e), and initial-state shift (eV; Be 1s, Ga 2p, N 1s and P 2p) from its own site in the perfect crystal, or for one of the defect's own atoms from its reference", "rows": ["P1 -0.780 0.453 -1.152 -1.05 -4.82", "N3 2.236 -1.290 1.412 -1.84 +1.41", "N4 -0.632 -1.344 1.485 -1.84 +1.41", "N5 0.847 1.217 1.489 -1.84 +1.41", "Ga6 -0.800 -1.655 -0.511 +1.41 +1.14", "Ga7 1.040 1.515 -0.505 +1.41 +1.13", "Ga8 -2.589 1.493 -0.426 +1.46 +0.77", "Ga9 -0.784 0.451 -3.378 +1.47 +0.68", "Ga10 -0.961 0.552 2.197 +1.59 +1.47", "Ga11 0.829 -2.494 2.227 +1.59 +1.24", "Ga12 2.574 0.531 2.226 +1.59 +1.24", "Ga13 2.432 -1.399 -0.609 +1.60 +1.02", "N14 0.853 -2.390 -1.162 -1.60 +0.77", "N15 2.508 0.464 -1.162 -1.60 +0.78", "N16 -2.410 3.271 -1.147 -1.60 +0.56"]}, "references": {"Be_Ga(-1)": "One Be lies on a 4-fold site of Ga, with 4 N at 1.82 to 1.83 Å.", "P_Ga(+2)": "One P lies on a 4-fold site of Ga, with 4 N at 1.69 to 1.70 Å."}, "primitive_cell_Å": ["3.1839 0.0000 0.0000", "-1.5920 2.7574 0.0000", "0.0000 0.0000 5.1846"], "supercell_matrix": [[3, -1, 1], [-2, -3, 2], [1, -2, -2]], "nearest_image_Å": 12.6}, "run_times": ["r²SCAN relaxation in VASP, with core levels and a triplet's single point, 3 runs (156 to 157 atoms): 953 to 1,279 s each on 16 vCPUs (AMD EPYC).", "r²SCAN relaxation of the perfect cell in VASP, with core levels (156 atoms): 701 s on 16 vCPUs (AMD EPYC).", "r²SCAN single point in VASP, and its Bader charges in critic2, 4 runs (156 to 157 atoms): 481 to 612 s each on 16 vCPUs (AMD EPYC).", "r²SCAN single points without a core hole and with each, in VASP, from a semilocal warm-up, 5 runs (156 to 157 atoms): 570 to 1,924 s each on 16 vCPUs (AMD EPYC, Intel Xeon).", "HSE06 single point without a core hole, in VASP, from a semilocal warm-up, 4 runs (156 to 157 atoms): 2,094 to 3,015 s each on 16 vCPUs (AMD EPYC, Intel Xeon).", "HSE06 single point with a core hole, in VASP, from a semilocal warm-up, 7 runs (156 to 157 atoms): 1,786 to 4,526 s each on 16 vCPUs (AMD EPYC, Intel Xeon).", "PBEsol single points without a core hole and with each, in VASP, from a semilocal warm-up, 5 runs (156 to 157 atoms): 486 to 986 s each on 16 vCPUs (AMD EPYC).", "PBEsol single point without a core hole, in VASP, from a semilocal warm-up (156 atoms): 181 s on 16 vCPUs (Intel Xeon).", "r²SCAN relaxation in VASP, with core levels and a triplet's single point, 3 runs (312 to 313 atoms): 2,154 to 8,166 s each on 32 vCPUs (AMD EPYC, Intel Xeon).", "r²SCAN relaxation of the perfect cell in VASP, with core levels (312 atoms): 1,690 s on 32 vCPUs (AMD EPYC).", "r²SCAN single points without a core hole and with each, in VASP, from a semilocal warm-up, 5 runs (312 to 313 atoms): 1,611 to 3,865 s each on 32 vCPUs (AMD EPYC, Intel Xeon)."]}